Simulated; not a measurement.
{"formula": "Ag2CrO4", "space_group": "Fddd", "property": "refractive index and optical absorption", "method": {"name": "r²SCAN by independent particles, moved to HSE06's gap, without excitons, local fields, phonons or spin–orbit coupling", "program": "dft"}, "notes": ["The onsets share the error of HSE06's gap. In our tests on eight compounds of Cr, Fe, Co or Ni without moments, HSE06's gap was always wider than the measured one, by 0.5 to 2.3 eV, about as much as it lay above plain r²SCAN's."], "caution": "Some of these results are doubtful; see the notes after them.", "structure": {"origin_choice": 2, "cell": {"a": 6.415, "b": 9.897, "c": 12.155}, "sites": [["Ag", "16f", 0.125, 0.471, 0.125], ["Cr", "8a", 0.125, 0.125, 0.125], ["O", "32h", 0.0244, 0.2761, 0.4517]], "relaxed_in": "r²SCAN", "starting_structure": "a calculated one from the Open Quantum Materials Database"}, "values": {"refractive_index_at_long_wavelengths": 2.54, "electronic_permittivity": 6.46, "refractive_index_at_589_nm": 2.92, "refractive_index_at_589_nm_by_polarisation": {"along a": 3.15, "along b": 2.7, "along c": 2.91}, "birefringence_at_long_wavelengths": 0.065, "birefringence_at_589_nm": 0.442, "abbe_number": null, "onset_of_direct_absorption_at_1_per_μm_eV": 1.67, "onset_above_band_gap_eV": 0.01, "onset_of_direct_absorption_at_10_per_μm_eV": 2.45, "direct_absorption_at_589_nm_per_μm": 5.4, "efficiency_of_an_ideal_solar_cell_0.5_μm_thick_by_direct_absorption_percent": 28.7}, "ground_state": {"method": "r²SCAN", "program": "dft", "energy_above_hull_meV_per_atom": 8, "magnetic_order": "none"}, "notes_on_the_results": {"notes": ["The shift to HSE06's gap, of 0.93 eV, is probably set by d or f levels. It would then be false for the other transitions, and this spectrum far from the real one.", "Every transition is moved up by 0.93 eV, which makes the least direct gap 1.66 eV, as in HSE06. That is also its band gap.", "The transition across r²SCAN's least direct gap, at Γ, is weak: its Kane energy 2|p|²/m is 0.25 eV, as a mean over polarisations (0.00 along a, 0.76 along b and 0.00 along c). The first transition at that point whose mean Kane energy is 1 eV or more lies 2.70 eV higher.", "Some polarisation reaches 1 per μm at 1.66 eV, and at 1.99 eV all of them do, a spread of 0.33 eV. By axis, it is first reached at 1.91 eV along a, 1.66 eV along b and 1.99 eV along c.", "Up to 9 eV, the mean ε₂, smoothed by 0.1 eV, has peaks of 5.9 at 3.0 eV, 6.2 at 3.9 eV, 5.5 at 4.9 eV and 4.3 at 7.5 eV.", "Light of 589 nm lies above the direct gap, so the index there is the real part of a complex one, which we haven't tested and which can change fast with the wavelength. The mean index rises by 0.1797 from 656 to 486 nm, for an Abbe number of 10.7, which doesn't count, since the crystal absorbs at or near those wavelengths.", "Sunlight (AM1.5G) offers 23.6 mA/cm² above the band gap of 1.66 eV, of which a film 500 nm thick on a mirror, with no reflection at its front, absorbs 22.9. With only the radiative loss of a perfect absorber with that gap, a film's efficiency would be 28.7%. That is as uncertain as the absorption near the edge.", "The shift exceeds the gap that it corrects, so the strength of the absorption near the edge is uncertain.", "The remaining notes are on the crystal's structure and ground state.", "The crystal lies 8 meV per atom above another structure of this formula, one built by analogy with a form of Ag₂MoO₄, in space group Fd-3m.", "Another structure of this formula, a measured one (COD 1509782) in space group Pnma, lies 6 meV per atom below the crystal.", "At its size, the gap in r²SCAN is typically 20 to 40% too narrow, by our tests, and can be under half the real one."], "on_the_method": {"known_error": "In our test on pyrite, in which so large a shift was set by d levels, this method put the edge of absorption over 1 eV too high."}}, "run_times": {"this_property": ["HSE06 single point with band energies (14 atoms, 105 k-points, bands at 2 k-points): 25 s on 16 vCPUs (AMD EPYC).", "r²SCAN single point with independent-particle optics (14 atoms, 189 k-points, 128 bands, k·p interpolation between the k-points): 77 s on 4 vCPUs (AMD EPYC).", "r²SCAN single point with independent-particle optics (14 atoms, 189 k-points, 1 k-point for the optics, 29 empty bands): 24 s on 4 vCPUs (AMD EPYC).", "Together these used 13 vCPU-minutes."]}}